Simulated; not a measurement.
{"formula": "Hf2Ru3Sb2", "space_group": "R3m", "property": "phonon spectrum", "method": {"name": "harmonic phonons by finite displacements in r²SCAN", "program": "The DFT code for the forces and phonopy 4.13 for the interpolation, with our own scripts for the force constants and sums", "known_error": "In our tests of r²SCAN on insulators without moments, the highest optical frequency at Γ, without any longitudinal shift, was typically 1.3% from the measured one (91 crystals) and the entropy at 298 K 1.2% (62), with nine in ten within about 6 and 4%, but one soft polar mode was 30% too low."}, "notes": ["The force constants are from frozen waves at 8 distinct wavevectors, on a superlattice that is at least 17 Å across.", "The LO–TO splitting is from Born charges and ε∞ found by perturbation theory with r²SCAN.", "The optical frequencies at Γ are without the shift of the longitudinal modes.", "The sums over the modes are given whether or not the crystal survives to each temperature, and leave out anharmonicity and thermal expansion.", "An instability between the calculated wavevectors could be missed, as could a weak one to a uniform strain.", "The Debye temperature is that of a Debye spectrum with the same mean frequency, and can lie far from the usual one, which rests on the sound waves.", "The dispersion's lines are in the reciprocal axes of the conventional cell, and run from Γ up to the wave that doubles the primitive cell. A point with * is interpolated, which is least sure for the lowest branches, and can make a real mode imaginary. At ζ = 0 the longitudinal modes have their shift for that direction.", "Wavevectors q are in the reciprocal axes of the conventional cell.", "The values leave out spin–orbit coupling."], "caution": "The crystal's structure or ground state is in some doubt; see the notes after the results.", "values": {"has_imaginary_modes": false, "highest_frequency_cm-1": 260, "optical_frequencies_at_gamma_cm-1": [109, 109, 131, 131, 149, 158, 160, 160, 174, 183, 187, 187, 204, 204, 209, 209, 211, 225], "highest_longitudinal_frequency_at_gamma_cm-1": 260, "frequencies_at_zone_boundary_cm-1": {"q = (0, 0, 3/2)": [56, 56, 70, 70, 98, 118, 148, 148, 152, 156, 156, 162, 187, 187, 205, 205, 209, 209, 212, 230, 253], "q = (0, 1/2, 1)": [95, 99, 105, 113, 115, 132, 135, 149, 154, 155, 163, 165, 170, 181, 194, 196, 210, 218, 222, 222, 225], "q = (1/2, 0, 1/2)": [95, 95, 101, 114, 119, 126, 132, 153, 154, 161, 162, 165, 181, 184, 186, 195, 201, 215, 222, 224, 232]}, "dispersion_cm-1": {"(ζ, 0, 0)": {"ζ = 0": [0, 0, 0, 109, 109, 131, 135, 149, 158, 160, 160, 174, 183, 187, 197, 204, 207, 209, 211, 225, 260], "ζ = 3/8*": [83, 84, 102, 115, 115, 131, 135, 147, 156, 156, 166, 167, 171, 180, 195, 200, 206, 209, 221, 226, 237], "ζ = 3/4": [68, 70, 93, 96, 120, 131, 137, 143, 153, 159, 163, 167, 177, 178, 187, 196, 210, 213, 218, 227, 258], "ζ = 9/8*": [51, 52, 84, 85, 93, 132, 145, 146, 150, 157, 160, 165, 182, 185, 199, 200, 206, 213, 213, 236, 253], "ζ = 3/2": [95, 99, 105, 113, 115, 132, 135, 149, 154, 155, 163, 165, 170, 181, 194, 196, 210, 218, 222, 222, 225]}, "(ζ, ζ, 0)": {"ζ = 0": [0, 0, 0, 109, 109, 131, 135, 149, 158, 160, 160, 174, 183, 187, 197, 204, 207, 209, 211, 225, 260], "ζ = 1/6*": [65, 70, 103, 109, 119, 122, 135, 146, 148, 164, 166, 174, 179, 180, 190, 202, 206, 208, 214, 230, 246], "ζ = 1/4": [86, 99, 103, 107, 125, 133, 138, 149, 159, 162, 164, 170, 172, 176, 190, 200, 204, 210, 219, 223, 231], "ζ = 1/3*": [92, 105, 109, 114, 122, 129, 135, 147, 159, 163, 168, 171, 177, 188, 190, 193, 197, 207, 213, 223, 229], "ζ = 1/2": [95, 99, 105, 113, 115, 132, 135, 149, 154, 155, 163, 165, 170, 181, 194, 196, 210, 218, 222, 222, 225]}, "(0, 0, ζ)": {"ζ = 0": [0, 0, 0, 109, 109, 131, 131, 149, 159, 160, 160, 176, 187, 187, 198, 204, 204, 209, 209, 223, 258], "ζ = 3/8*": [16, 16, 28, 103, 103, 135, 135, 148, 157, 160, 160, 173, 187, 187, 200, 204, 204, 209, 209, 225, 257], "ζ = 3/4*": [31, 31, 56, 92, 92, 141, 141, 143, 153, 159, 159, 167, 187, 187, 205, 205, 205, 209, 209, 228, 255], "ζ = 9/8*": [46, 46, 79, 79, 82, 130, 146, 146, 152, 157, 157, 164, 187, 187, 205, 205, 209, 209, 210, 230, 254], "ζ = 3/2": [56, 56, 70, 70, 98, 118, 148, 148, 152, 156, 156, 162, 187, 187, 205, 205, 209, 209, 212, 230, 253]}}, "density_of_states": {"bin_width_cm-1": 20, "percent_of_modes": [0, 0, 1, 3, 7, 11, 10, 12, 18, 13, 14, 8, 2]}, "mean_frequency_cm-1": 161, "mean_frequency_by_element_cm-1": {"Hf": 133, "Ru": 183, "Sb": 157}, "debye_temperature_of_the_mean_frequency_K": 309, "widest_gap_cm-1": 0, "zero_point_energy_meV_per_atom": 30.0, "vibrational_free_energy_meV_per_atom": {"50 K": 30, "100 K": 26, "200 K": 8, "298 K": -21, "600 K": -154, "1000 K": -390}, "vibrational_entropy_J_per_K_mol_atoms": {"50 K": 2.5, "100 K": 10.4, "200 K": 24.0, "298 K": 33.2, "600 K": 50.1, "1000 K": 62.7}, "isochoric_heat_capacity_J_per_K_mol_atoms": {"50 K": 6.5, "100 K": 16.2, "200 K": 22.2, "298 K": 23.6, "600 K": 24.6, "1000 K": 24.8}, "isochoric_specific_heat_at_298_K_J_per_g_K": 0.183, "mean_on_site_force_constant_N_per_m": {"Hf": 204, "Ru": 209, "Sb": 192}, "rms_displacement_along_one_axis_at_298_K_Å": {"Hf": 0.059, "Ru": 0.057, "Sb": 0.06}, "rms_displacement_along_one_axis_at_0_K_Å": {"Hf": 0.028, "Ru": 0.032, "Sb": 0.031}, "rms_displacement_by_axis_at_298_K_Å": {"Hf": {"c": 0.059, "perpendicular to c": 0.059}, "Ru": {"c": 0.057, "perpendicular to c": 0.057}, "Sb": {"c": 0.061, "perpendicular to c": 0.06}}}, "structure": {"cell": {"a": 4.481, "c": 21.853}, "sites": [["Hf", "3a", 0, 0, 0], ["Hf", "3a", 0, 0, 0.4928], ["Ru", "3a", 0, 0, 0.1245], ["Ru", "3a", 0, 0, 0.6189], ["Ru", "3a", 0, 0, 0.8731], ["Sb", "3a", 0, 0, 0.2517], ["Sb", "3a", 0, 0, 0.7433]], "relaxed_in": "r²SCAN", "starting_structure": "a calculated one from the Open Quantum Materials Database"}, "ground_state": {"method": "r²SCAN", "program": "dft", "energy_above_hull_meV_per_atom": 0, "magnetic_order": "none"}, "notes_on_the_results": {"notes": ["The zone's boundary is listed only where a wave doubles the cell. The softest mode there has 43% of its kinetic energy on Ru, 35% on Hf and 21% on Sb, and moves the atoms mostly perpendicular to c.", "The spectrum has no gap wider than 6 cm⁻¹.", "The remaining notes are on the crystal's structure and ground state.", "Without spin–orbit coupling, a narrow gap in r²SCAN of a compound of Sb, Te, Hg or Tl can be too wide as well as too narrow."]}, "run_times": {"this_property": ["r²SCAN single point (7 atoms, 512 k-points): 20 s on 4 vCPUs (AMD EPYC).", "r²SCAN single point, 99 runs: from 13 s (7 atoms, 512 k-points) to 4.6 min (28 atoms, 128 k-points) on 16 vCPUs, summing to 2.6 h.", "r²SCAN DFPT permittivity and Born charges with their ground state (7 atoms, 196 k-points, further k-points of its own for the field's response): 45 s on 16 vCPUs (AMD EPYC).", "phonopy, phonon spectrum and thermal properties from given force constants (7 atoms): 3 s on 4 vCPUs (AMD EPYC).", "phonopy, phonon density of states from given force constants (7 atoms): 2 s on 4 vCPUs (AMD EPYC).", "phonopy, phonon dispersion from given force constants (7 atoms): 2 s on 4 vCPUs (AMD EPYC).", "Together these used 41 vCPU-hours."]}}